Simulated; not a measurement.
{"series": "Ge adatoms on faces of Pt", "what_changes": "the face", "about": "These values are gathered from the members' own records, and the series may have further members that aren't given here. A pair of members is compared in the methods that have both. The methods disagree on it if two put it in opposite orders, each by more than any stated margin, and it's otherwise too close to tell if one is within that margin. Signs are counted likewise. A percentage is null where the mean size is within the margin. Agreement between methods doesn't show that they're right.", "quantities": [{"quantity": "barrier for hopping, in the easiest direction, in eV", "methods_and_checks": ["Plane-wave PAW in the DFT code. Sites and paths were searched on a learned potential that was corrected to each member's first method, and were converged in every semilocal one, while any hybrid's values are single points. A barrier for hopping is the highest saddle on the lowest route that was found from the adatom's lowest site to a copy of it, less that site's energy. On flat faces, mostly of metals, r²SCAN+rVV10's barriers have a median error of 26% against 87 measurements, which misses our mark of 20%."], "members": [{"member": "Pt(100)", "r²SCAN+rVV10": 1.042, "PBEsol": 1.04, "RPBE": 0.884}, {"member": "Pt(111)", "note": "Its own record lists a doubt.", "r²SCAN+rVV10": 0.273, "PBEsol": 0.252, "RPBE": 0.231}], "agreement": {"margin": 0.02, "all methods": {"on_each_member's_sign": {"agree": 2, "disagree": 0}, "on_each_pair's_order": {"agree": 1, "disagree": 0}}, "PBEsol against r²SCAN+rVV10": {"on_each_member's_sign": {"agree": 2, "disagree": 0}, "on_each_pair's_order": {"agree": 1, "disagree": 0}, "mean_difference": -0.0115, "mean_absolute_difference_as_percent_of_the_mean_size": 1.7, "mean_absolute_difference_in_changes_between_members_as_percent_of_their_mean_size": 2.5}, "RPBE against r²SCAN+rVV10": {"on_each_member's_sign": {"agree": 2, "disagree": 0}, "on_each_pair's_order": {"agree": 1, "disagree": 0}, "mean_difference": -0.1, "mean_absolute_difference_as_percent_of_the_mean_size": 15.2, "mean_absolute_difference_in_changes_between_members_as_percent_of_their_mean_size": 15.1}}}, {"quantity": "adsorption energy, in eV", "methods_and_checks": ["Plane-wave PAW in the DFT code. Sites and paths were searched on a learned potential that was corrected to each member's first method, and were converged in every semilocal one, while any hybrid's values are single points. An adsorption energy is from the clean slab and the free atom, and is negative where the atom binds. Against 26 measured adsorption energies of metal atoms, nearly all on metals, r²SCAN+rVV10's median error is 26% (0.53 eV; always guessing the measured median gives 15%), and it binds too strongly in 21. That misses our mark of 10%."], "members": [{"member": "Pt(100)", "r²SCAN+rVV10": -6.644, "PBEsol": -6.69, "RPBE": -5.614}, {"member": "Pt(111)", "note": "Its own record lists a doubt.", "r²SCAN+rVV10": -5.786, "PBEsol": -5.816, "RPBE": -4.913}], "agreement": {"margin": 0.02, "all methods": {"on_each_member's_sign": {"agree": 2, "disagree": 0}, "on_each_pair's_order": {"agree": 1, "disagree": 0}}, "PBEsol against r²SCAN+rVV10": {"on_each_member's_sign": {"agree": 2, "disagree": 0}, "on_each_pair's_order": {"agree": 1, "disagree": 0}, "mean_difference": -0.038, "mean_absolute_difference_as_percent_of_the_mean_size": 0.6, "mean_absolute_difference_in_changes_between_members_as_percent_of_their_mean_size": 1.9}, "RPBE against r²SCAN+rVV10": {"on_each_member's_sign": {"agree": 2, "disagree": 0}, "on_each_pair's_order": {"agree": 1, "disagree": 0}, "mean_difference": 0.951, "mean_absolute_difference_as_percent_of_the_mean_size": 15.3, "mean_absolute_difference_in_changes_between_members_as_percent_of_their_mean_size": 18.3}}}]}